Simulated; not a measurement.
{"material": "amorphous SiO₂/largely crystalline HfO₂ with an oxide layer of Th, at 3.6×10¹⁴ cations/cm²", "family": "thinner and thicker dipole layers between amorphous silica and largely crystalline hafnia", "design": {"dopant": "Th", "codopant": null, "share": 50, "cations": 4}, "added_cations_1e14_per_cm2": {"Th": 3.63}, "method": "Learned potentials made this structure. NEP89 quenched the two films, and PET-MAD relaxed them, and then, with every mass set to 25 u, melted the middle of the stack at 5000 K, held it at 3200 K for 4.5 ps, cooled it to 1400 K in 9 ps and then to 100 K, and relaxed it. r²SCAN at 500 eV (PAW, Γ point, dipole correction) then relaxed it for up to 12 steps, towards 0.12 eV/Å. Atoms tagged 0 stayed where the potentials put them, and those tagged 2 moved as one body. The undoped stacks' and crystalline oxides' values were calculated beforehand in the DFT code, with the same PAW files. A threshold shift is the vacuum step of a blank, which is the same stack with a layer of HfO₂, less this stack's. The blank's layer has as many cations as this one. What HSE06 adds to the blank is taken from a blank with eight. No cell was tested for whether bonds still join the silica to the hafnia.", "check_against_measurements": "At this dose the method failed its check. With La, Al and Y, mean shifts from the blank were 0.165 V off, where predicting no shift gives 0.166, though the three came out in the measured order. From the stack with no layer, which wasn't the check's zero, they were 0.05 V off. The measured values were interpolated or scaled from other doses, and the other elements and quantities are unchecked at this one. No measured shift was compared for Th.", "limits": "There is no silicon channel, gate metal or fixed charge, and the layer was put at the interface by hand. The potentials have no explicit long-range electrostatics. PET-MAD's energies favour large dipoles more than r²SCAN's do, so it probably exaggerates differences between layers. The slab's free faces can set its gap. The melt's height is fixed by an assumed volume for each oxide, which the added thickness mostly repeats.", "note": "This is one small glass. Its step scatters from glass to glass by 0.6 to 1.2 V, depending on the layer, so only the mean of many is a prediction. A state's shares are as the DFT code divides it among the atoms, and another division would give other shares.", "zero_of_the_shifts": "The blank only adds HfO₂ to HfO₂, which should shift nothing, yet its vacuum step lies 0.21 ± 0.05 V from that of the stack with no layer, for an unknown cause. So the zero of these shifts is unsure by about that much, and those from the blank were mostly more negative than the measured ones.", "threshold_shift_of_all_cells_V": {"mean": -0.391, "standard_error": 0.071, "cells": 128, "mean_from_the_stack_with_no_layer": -0.178}, "r2SCAN": {"vacuum_step_hafnia_less_silica_eV": -1.059, "slab_gap_eV": 3.926, "highest_filled_state_shares": {"Si": 0.0, "O": 0.95, "Hf": 0.05, "Th": 0.0}, "lowest_empty_state_shares": {"Si": 0.0, "O": 0.47, "Hf": 0.51, "Th": 0.02}, "threshold_shift_V": -0.597, "largest_force_left_eV_per_angstrom": 0.165, "dopants": {"Th": {"effective_coordination_number": 5.66, "oxygen_bond_angstrom": 2.333, "share_of_its_oxygens_on_Si": 0.4, "share_of_its_oxygens_on_Hf": 0.72}}, "Si_O_Si_bridges": 43, "oxygens_on_one_Si": 10, "O_O_bonds": 0}, "structure_from_the_learned_potentials": {"cell_angstrom": [10.5, 10.5, 28.0], "elements": "Si O O Si O O Si O O O O O O O O O O O Si Si O Si O O O O Si Si O O Si O O Si Si O Si O Si Si O O O O Si Si O O O O O O O Si Si O O O Si Si Si O O Si O O O Si O O O Si O O O O Hf O O O O Hf O O O O Hf O O O O O O Hf O Hf O O Hf O O O O Hf Hf Hf Hf Hf O Hf Hf Hf Hf O Hf Hf Hf O Hf O O O O Hf O Hf O O O O O O O O O O Hf O O Hf O Hf O O O O Th O O Th Th O Th O O O", "tags": "001001101000110110010000100110111011001001111000011011011100100101110101111211211112112222121222212212221121211121221122111221112212122211222112111111111111", "positions_angstrom": [[9.808, 4.388, 6.047], [6.827, 3.411, 7.841], [10.221, 9.415, 12.654], [0.954, 9.727, 6.494], [6.502, 7.398, 5.498], [6.612, 8.809, 10.799], [3.0, 4.536, 9.337], [2.878, 5.903, 8.403], [8.778, 7.582, 9.807], [0.759, 0.532, 5.509], [5.803, 4.938, 6.05], [9.678, 7.114, 7.502], [6.917, 6.663, 13.176], [3.388, 3.346, 14.067], [9.866, 4.404, 7.662], [3.955, 8.209, 9.831], [1.91, 10.37, 11.357], [4.779, 7.23, 7.336], [6.358, 0.833, 6.482], [9.297, 1.748, 10.682], [8.28, 4.0, 5.653], [10.03, 7.358, 5.939], [0.396, 3.266, 5.554], [7.738, 0.859, 7.381], [5.23, 5.82, 9.304], [0.888, 8.255, 5.813], [6.811, 3.658, 6.244], [0.756, 0.134, 12.482], [4.53, 10.273, 11.201], [4.859, 0.7, 7.198], [0.019, 4.148, 9.097], [4.668, 7.788, 12.286], [7.177, 2.67, 15.497], [3.263, 0.778, 7.633], [5.748, 4.27, 8.958], [2.989, 5.026, 10.885], [3.914, 7.117, 8.679], [10.159, 9.804, 7.516], [6.924, 3.197, 11.723], [6.037, 6.415, 6.694], [4.265, 3.652, 8.66], [2.557, 9.97, 16.634], [6.343, 3.673, 10.334], [1.584, 3.749, 9.05], [5.42, 7.083, 13.615], [0.844, 1.93, 6.359], [7.196, 6.24, 7.852], [6.655, 10.052, 5.501], [10.175, 5.834, 5.372], [3.456, 1.989, 11.77], [10.244, 5.422, 10.014], [2.39, 1.992, 6.922], [1.401, 0.664, 13.85], [3.229, 0.659, 10.852], [7.415, 8.677, 5.896], [10.314, 1.341, 11.835], [9.636, 3.05, 9.888], [3.16, 0.915, 9.254], [9.21, 0.554, 8.028], [8.287, 7.394, 8.27], [4.256, 2.333, 13.146], [6.299, 2.237, 5.638], [8.869, 8.301, 5.251], [5.052, 8.77, 11.005], [10.222, 1.77, 7.559], [0.866, 7.48, 10.982], [7.829, 1.826, 11.444], [8.236, 5.71, 13.08], [7.6, 8.695, 7.538], [9.093, 0.483, 9.657], [2.43, 9.941, 7.162], [9.94, 6.824, 10.704], [8.782, 2.58, 17.639], [5.522, 7.914, 14.962], [6.275, 2.5, 18.44], [6.187, 8.851, 22.738], [4.411, 3.268, 18.765], [0.333, 7.044, 15.828], [2.689, 8.854, 22.739], [3.576, 1.776, 17.714], [5.891, 4.921, 19.115], [2.101, 8.114, 15.948], [1.874, 3.963, 16.302], [4.434, 6.448, 20.735], [3.23, 6.612, 16.633], [8.4, 0.709, 14.168], [4.432, 2.45, 22.311], [9.685, 6.412, 22.696], [0.935, 9.173, 20.926], [2.685, 3.599, 22.749], [6.164, 6.395, 17.125], [6.183, 1.157, 22.682], [8.878, 5.37, 14.504], [2.686, 10.288, 21.206], [0.928, 1.202, 20.726], [6.187, 10.288, 21.209], [4.431, 1.198, 20.726], [10.408, 2.95, 14.949], [9.687, 10.292, 21.212], [9.687, 8.856, 22.744], [9.538, 10.439, 19.067], [4.436, 9.171, 20.92], [7.936, 1.201, 20.73], [4.437, 7.704, 22.316], [0.882, 10.297, 18.317], [6.293, 8.351, 16.693], [0.933, 2.45, 22.316], [3.4, 4.913, 15.422], [6.18, 3.599, 22.739], [0.161, 4.872, 15.415], [7.806, 1.056, 18.577], [9.141, 1.665, 15.766], [7.938, 7.704, 22.317], [6.174, 10.386, 19.054], [6.184, 5.039, 21.215], [2.684, 5.04, 21.222], [4.35, 10.383, 18.132], [9.497, 5.244, 17.245], [0.936, 7.706, 22.321], [9.684, 1.16, 22.687], [3.136, 4.884, 19.04], [2.659, 10.203, 19.18], [4.455, 1.19, 14.291], [9.686, 5.042, 21.222], [7.939, 6.45, 20.734], [4.505, 6.293, 18.389], [5.318, 10.208, 16.365], [4.754, 8.311, 18.122], [7.936, 3.924, 20.929], [7.94, 9.173, 20.924], [0.821, 8.388, 17.908], [2.686, 6.411, 22.692], [6.4, 9.882, 13.525], [2.681, 1.157, 22.677], [0.935, 3.926, 20.934], [6.189, 6.408, 22.687], [9.775, 7.199, 17.465], [9.241, 6.613, 12.171], [4.431, 3.921, 20.924], [7.934, 2.453, 22.316], [9.683, 3.601, 22.748], [6.389, 0.763, 14.983], [7.73, 0.311, 16.682], [0.932, 6.453, 20.738], [2.397, 8.151, 14.057], [0.332, 0.88, 16.723], [2.385, 6.651, 12.376], [4.39, 5.855, 13.836], [8.249, 8.155, 16.91], [8.067, 9.787, 12.295], [2.229, 1.676, 15.579], [4.671, 4.246, 16.911], [7.21, 4.23, 17.152], [7.886, 4.321, 12.327], [5.773, 2.795, 12.773], [1.648, 5.456, 14.17]]}, "structure_after_r2SCAN": {"cell_angstrom": [10.5, 10.5, 28.0], "elements": "Si O O Si O O Si O O O O O O O O O O O Si Si O Si O O O O Si Si O O Si O O Si Si O Si O Si Si O O O O Si Si O O O O O O O Si Si O O O Si Si Si O O Si O O O Si O O O Si O O O O Hf O O O O Hf O O O O Hf O O O O O O Hf O Hf O O Hf O O O O Hf Hf Hf Hf Hf O Hf Hf Hf Hf O Hf Hf Hf O Hf O O O O Hf O Hf O O O O O O O O O O Hf O O Hf O Hf O O O O Th O O Th Th O Th O O O", "tags": "001001101000110110010000100110111011001001111000011011011100100101110101111211211112112222121222212212221121211121221122111221112212122211222112111111111111", "positions_angstrom": [[9.808, 4.388, 6.047], [6.827, 3.411, 7.841], [10.043, 9.328, 12.416], [0.954, 9.727, 6.494], [6.502, 7.398, 5.498], [6.408, 8.758, 10.581], [2.982, 4.53, 9.322], [2.878, 5.903, 8.403], [8.732, 7.568, 9.827], [0.759, 0.532, 5.509], [5.803, 4.938, 6.05], [9.678, 7.114, 7.502], [6.654, 6.218, 12.848], [3.216, 3.357, 13.898], [9.866, 4.404, 7.662], [3.805, 8.182, 9.833], [1.663, 10.416, 11.151], [4.779, 7.23, 7.336], [6.358, 0.833, 6.482], [9.176, 1.731, 10.647], [8.28, 4.0, 5.653], [10.03, 7.358, 5.939], [0.396, 3.266, 5.554], [7.738, 0.859, 7.381], [5.21, 5.853, 9.283], [0.888, 8.255, 5.813], [6.811, 3.658, 6.244], [0.558, 0.06, 12.337], [4.271, 10.192, 11.245], [4.859, 0.7, 7.198], [-0.01, 4.123, 9.101], [4.588, 7.733, 12.278], [6.929, 2.394, 15.283], [3.263, 0.778, 7.633], [5.736, 4.303, 8.942], [2.99, 4.985, 10.876], [3.914, 7.117, 8.679], [10.159, 9.804, 7.516], [6.849, 3.134, 11.665], [6.037, 6.415, 6.694], [4.265, 3.652, 8.66], [2.31, 9.819, 16.448], [6.382, 3.813, 10.324], [1.559, 3.745, 9.049], [5.41, 6.981, 13.536], [0.844, 1.93, 6.359], [7.196, 6.24, 7.852], [6.655, 10.052, 5.501], [10.175, 5.834, 5.372], [3.284, 1.972, 11.688], [10.154, 5.373, 10.025], [2.39, 1.992, 6.922], [1.226, 0.513, 13.714], [3.06, 0.635, 10.8], [7.415, 8.677, 5.896], [10.108, 1.333, 11.864], [9.6, 2.995, 9.842], [3.151, 0.929, 9.225], [9.21, 0.554, 8.028], [8.287, 7.394, 8.27], [4.111, 2.33, 13.035], [6.299, 2.237, 5.638], [8.869, 8.301, 5.251], [4.892, 8.744, 11.0], [10.222, 1.77, 7.559], [0.777, 7.409, 11.002], [7.643, 1.737, 11.267], [8.098, 5.503, 13.032], [7.6, 8.695, 7.538], [9.063, 0.436, 9.642], [2.43, 9.941, 7.162], [9.851, 6.76, 10.744], [8.493, 2.338, 17.403], [6.034, 7.878, 14.708], [5.993, 2.26, 18.169], [5.908, 8.568, 22.477], [4.156, 3.056, 18.509], [0.004, 6.832, 15.9], [2.41, 8.57, 22.479], [3.284, 1.558, 17.516], [5.657, 4.694, 18.861], [1.739, 7.961, 15.865], [1.615, 3.775, 16.168], [4.154, 6.165, 20.474], [2.923, 6.494, 16.537], [8.205, 0.403, 14.015], [4.152, 2.167, 22.051], [9.406, 6.129, 22.436], [0.656, 8.89, 20.666], [2.406, 3.316, 22.488], [5.88, 6.215, 16.845], [5.904, 0.874, 22.422], [8.568, 5.282, 14.546], [2.406, 10.005, 20.945], [0.648, 0.919, 20.466], [5.908, 10.005, 20.949], [4.152, 0.914, 20.465], [10.054, 2.869, 14.782], [9.407, 10.009, 20.952], [9.408, 8.572, 22.483], [9.266, 10.246, 18.84], [4.157, 8.888, 20.66], [7.656, 0.918, 20.469], [4.158, 7.421, 22.055], [0.624, 10.234, 18.144], [6.217, 8.204, 16.67], [0.654, 2.167, 22.056], [3.121, 4.823, 15.304], [5.901, 3.316, 22.478], [-0.088, 4.736, 15.4], [7.525, 0.809, 18.322], [8.916, 1.476, 15.538], [7.659, 7.421, 22.056], [5.924, 10.106, 18.792], [5.904, 4.756, 20.954], [2.405, 4.756, 20.961], [4.077, 10.138, 17.895], [9.265, 4.995, 17.257], [0.657, 7.423, 22.06], [9.404, 0.877, 22.426], [2.864, 4.665, 18.809], [2.407, 9.936, 18.954], [4.259, 1.185, 14.188], [9.406, 4.759, 20.962], [7.66, 6.167, 20.473], [4.266, 6.097, 18.171], [5.047, 9.936, 16.136], [4.543, 8.093, 17.949], [7.657, 3.641, 20.668], [7.66, 8.89, 20.663], [0.566, 8.322, 17.758], [2.406, 6.128, 22.432], [6.077, 9.98, 13.085], [2.402, 0.874, 22.416], [0.655, 3.643, 20.674], [5.909, 6.126, 22.426], [9.627, 6.923, 17.683], [9.121, 6.456, 12.184], [4.152, 3.638, 20.663], [7.654, 2.17, 22.055], [9.404, 3.318, 22.488], [6.155, 0.492, 14.781], [7.49, -0.05, 16.465], [0.652, 6.17, 20.478], [2.091, 8.088, 13.986], [0.114, 0.76, 16.505], [2.303, 6.578, 12.365], [4.247, 5.954, 13.976], [8.036, 7.839, 17.357], [7.892, 9.737, 12.058], [2.053, 1.532, 15.426], [4.414, 4.048, 16.7], [6.971, 4.046, 16.893], [7.98, 4.035, 12.352], [5.615, 2.796, 12.636], [1.406, 5.4, 14.144]]}, "run_times": ["melt and quench of 2 cells with the learned potential PET-MAD, 64 runs (156 atoms): 2,173 to 4,870 s each on 4 vCPUs (AMD EPYC, Intel Xeon).", "r²SCAN relaxation, 128 runs (156 atoms): 116 to 802 s each on 16 vCPUs (AMD EPYC, Intel Xeon).", "HSE06 single point, 4 runs (156 atoms): 356 to 681 s each on 16 vCPUs (AMD EPYC, Intel Xeon)."]}